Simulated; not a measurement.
{"formula": "CdSe", "space_group": "R3m", "property": "relaxed structure and formation energy", "method": {"name": "r²SCAN+rVV10", "program": "dft", "known_error": "On compounds with a large volume per atom in our tests, it missed measured formation enthalpies by 0.06 eV per atom and volumes by 1.7% on average. Its competing phases and elements may have used one too. Put on one zero, their energies agreed within 0.13 meV per atom in nine of ten, but about one magnetic run in fifty ended in another state."}, "notes": ["A learned potential took the relaxation's first steps, and DFT finished it. No distortion of lower symmetry was looked for, except any that an order of spins or orbitals brings, so the crystal may be unstable against one.", "The hull is built from a list of measured and predicted phases of these elements, in the same method. Most of those were relaxed by a learned potential and then loosely by DFT, which in a few left the potential's cell as it was.", "A label such as Cd1 counts that element's sites, in the structure's order.", "The formation energy is relative to hcp Cd and trigonal Se."], "caution": "Some of these results are doubtful; see the notes after them.", "values": {"formation_energy_eV_per_atom": -0.726, "energy_above_hull_meV_per_atom": 0, "cohesive_energy_eV_per_atom": 2.74, "band_gap_eV": 1.06, "gap_is_direct": true, "least_direct_gap_eV": 1.06, "density_g_per_cm3": 5.6, "volume_Å3_per_atom": 28.4, "magnetic_order": "none", "dimensions_of_bonding": 3, "is_polar": true, "nearest_neighbours_Å": {"Cd–Se": 2.64}, "neighbours": {"Cd1": "4 Se (3 at 2.64 and 1 at 2.65 Å) [CdSe₄ tetrahedron]", "Cd2": "4 Se at 2.64 Å [CdSe₄ tetrahedron]", "Cd3": "4 Se at 2.64 Å [CdSe₄ tetrahedron]", "Se1": "4 Cd (3 at 2.64 and 1 at 2.65 Å)", "Se2": "4 Cd at 2.64 Å", "Se3": "4 Cd at 2.64 Å"}, "lowest_mixture_of_other_formulas": [{"formula": "CdSe2", "space_group": "Pa-3", "share_of_atoms": 0.75, "formation_energy_eV_per_atom": -0.466, "structure_is_from": "the Materials Project"}, {"formula": "Cd", "share_of_atoms": 0.25}], "energy_above_that_mixture_meV_per_atom": -376}, "measured": ["Measured on CdSe (hexagonal): band gap 1.75 eV (A valence band).", "Measured on CdSe (α, P63mc): band gap 1.74 eV (298 K).", "Measured on CdSe (P63mc): band gap 1.8 eV (295 K).", "Measured on CdSe (hexagonal, P63mc): band gap 1.74 eV.", "Measured on CdSe (wurtzite, P63mc): band gap 1.73 eV (at Γ).", "Measured on CdSe (P63mc): band gap 1.74 eV (300 K).", "Measured on CdSe (P63mc): cohesive energy 108.8 kcal/mol (atomization energy per formula unit).", "Measured on CdSe (P63mc): cohesive energy 484 kJ/mol (heats of formation).", "Measured on CdSe (cadmoselite, wurtzite type, P63mc): density 5.66 g/cm³ (X-ray density).", "Measured on CdSe (P63mc): density 5.74 g/cm³ (300 K).", "Measured on CdSe (hexagonal, class 6mm, P63mc): density 5.68 g/cm³.", "Measured on CdSe (hexagonal, P63mc): formation enthalpy -144.8 kJ/mol (298 K).", "Measured on CdSe (α, P63mc): formation enthalpy -139 kJ/mol (298.15 K, from vapour pressure at 813-1013 K, Knudsen effusion).", "Measured on CdSe (α, P63mc): formation enthalpy -146.2 kJ/mol (298.15 K, vapour pressure).", "Measured on CdSe (P63mc): volume 28.05 Å³/atom (diffraction)."], "structure": {"cell": {"a": 4.315, "c": 31.698}, "sites": [["Cd", "3a", 0, 0, 0], ["Cd", "3a", 0, 0, 0.2222], ["Cd", "3a", 0, 0, 0.4445], ["Se", "3a", 0, 0, 0.0835], ["Se", "3a", 0, 0, 0.3056], ["Se", "3a", 0, 0, 0.5279]], "relaxed_in": "r²SCAN+rVV10", "before_relaxation": {"source": "a calculated one from the Alexandria database", "space_group": "R3m", "cell": {"a": 4.382, "c": 32.224}, "sites": [["Cd", "3a", 0, 0, 0], ["Cd", "3a", 0, 0, 0.2222], ["Cd", "3a", 0, 0, 0.4445], ["Se", "3a", 0, 0, 0.0834], ["Se", "3a", 0, 0, 0.3055], ["Se", "3a", 0, 0, 0.5279]]}}, "notes_on_the_results": {"notes": ["Through its 4 Se, each Cd shares corners with 12 Cd (Cd–Se–Cd 109 to 110°).", "Another structure of this formula, a measured one (COD 9016056) in space group P6_3mc, is level with the crystal, and has nearly the same volume.", "No moments survive from a start with parallel spins.", "The band gap is direct, at Γ.", "At its size, the gap in r²SCAN+rVV10 is typically 20 to 40% too narrow, by our tests, and can be under half the real one."]}, "run_times": {"relaxation_and_ground_state": ["The learned potential PET-MAD, first guess at the structure, which DFT may not use (6 atoms): 9 s on 4 vCPUs (Intel Xeon).", "r²SCAN+rVV10 single point, 2 runs (6 atoms): 11 s (64 k-points, spin-polarised) and 22 s (338 k-points) on 4 vCPUs (AMD EPYC).", "r²SCAN+rVV10 relaxation (6 atoms, 64 k-points, 4 steps): 10 s on 4 vCPUs (AMD EPYC).", "r²SCAN+rVV10 single point with band energies, 2 runs (6 atoms, 64 k-points): 7 s (bands at 3 k-points) and 20 s (bands at 48 k-points) on 4 vCPUs (AMD EPYC).", "Together these used 5.3 vCPU-minutes."]}}